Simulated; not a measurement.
{"formula": "MgCdTeSe", "space_group": "R3m", "property": "point defect", "of": {"defect": "Li on Cd's site"}, "method": {"name": "HSE06 supercell at one k-point, with the atoms held where r²SCAN+rVV10 left them after a search in PBEsol, and corrected for its size", "program": "VASP 6.6.1, with our DFT code for the band gap and the permittivities, and pydefect 0.10.1 for the correction"}, "notes": ["Charges from +1 to −1 were calculated, in a supercell of 48 atoms whose images lie 11.7 Å apart. There, at one mean-value k-point, away from Γ, VASP relaxed eight defect structures with PBEsol, and then, with r²SCAN+rVV10, the best at each charge that the defect held. A relaxation stops, often at its first step in the second functional, once it is predicted to gain under 4 meV more in the first or 8 meV in the second, and that gain is counted. One that runs out of steps may have up to 50 meV left. The size correction (after Kumagai and Oba) uses a static permittivity of 8.5.", "Only the nearest neighbours are listed, so longer bonds may be left out.", "The remaining notes are on the crystal's structure and ground state.", "The gap in r²SCAN+rVV10 is typically 20 to 30% too narrow, by our tests.", "With spin–orbit coupling a gap in r²SCAN+rVV10 is usually too narrow, so it needn't be nearer the real one than the gap without."], "caution": "Some of these results are doubtful; see the notes after them.", "values": {"host_band_gap_eV": 1.83, "stable_charges": [0, -1], "transition_levels": [{"charges": "0/-1", "above_valence_band_eV": null, "below_conduction_band_eV": null}]}, "structure": {"cell": {"a": 4.409, "c": 21.656}, "sites": [["Mg", "3a", 0, 0, 0], ["Cd", "3a", 0, 0, 0.4864], ["Te", "3a", 0, 0, 0.8709], ["Se", "3a", 0, 0, 0.364]], "relaxed_in": "r²SCAN+rVV10", "starting_structure": "a calculated one from the Alexandria database"}, "ground_state": {"method": "r²SCAN+rVV10", "program": "our DFT code", "energy_above_hull_meV_per_atom": 72, "magnetic_order": "none"}, "notes_on_the_results": {"notes": ["VASP then ran HSE06 on two of the defect's structures and on the perfect cell, with the atoms held. Those are the states that were stable in r²SCAN or might become so, and the hybrid hasn't tested any other charge. The valence-band top is the perfect cell's highest level, moved by r²SCAN's step from its k-point to the true top, and the gap of 1.8 eV is HSE06's by our DFT code. These values leave out spin–orbit coupling, which narrows the ground state's gap by 0.26 eV.", "A carrier is widely spread in the hybrid. In so small a cell its exchange with itself and the size correction then make its level too deep, so that isn't settled. In our tests such acceptors came out 0.15 to 0.35 eV deeper than measured.", "As the Fermi level rises through the gap, the defect's charge goes from 0 to −1. (0/−1) isn't settled, and came out 0.15 eV above the valence-band top and 1.68 eV below the conduction-band bottom. No positive state was found to be stable in the gap.", "Counting from the valence-band top, the study from r²SCAN+rVV10's energies, in the same gap, has (0/−1) shallow, about 0.11 eV from the valence-band top by a hydrogen-like model.", "At a charge of −1, it has 1 Se at 2.48 Å and 3 Te at 2.68 Å, where Cd had 1 Se at 2.65 Å and 3 Te at 2.78 Å. At a charge of 0, with one unpaired electron and 57% of the atoms' spin on four Te, it has 1 Se at 2.46 Å and 3 Te at 2.68 to 2.75 Å, where Cd had 1 Se at 2.65 Å and 3 Te at 2.78 Å, and lies 0.3 Å off the site.", "At a charge of 0 a carrier has a wide orbital, which in so small a cell gains up to 0.09 eV too much by exchange with itself, so it may be bound that much less."], "on_the_method": {"known_error": "Only two deep acceptors' levels were checked, which were 0.06 and 0.13 eV deeper than measured."}}, "run_times": {"this_property": ["Our DFT code, r²SCAN single point, 2 runs (4 atoms): 7 s (108 k-points) and 10 s (338 k-points) on 4 vCPUs (AMD EPYC).", "Our DFT code, r²SCAN single point with band energies, 2 runs (4 atoms, 108 k-points): 6 s (bands at 3 k-points) and 11 s (bands at 68 k-points) on 4 vCPUs (AMD EPYC).", "Our DFT code, HSE06 single point (4 atoms, 108 k-points): 18 s on 16 vCPUs (AMD EPYC).", "Our DFT code, r²SCAN single point with band energies (4 atoms, 196 k-points, bands at 4 k-points): 11 s on 4 vCPUs (Intel Xeon Platinum 8124M).", "Our DFT code, r²SCAN DFPT Γ-point phonons, permittivity and Born charges with their ground state (4 atoms, 108 k-points, 256-point k-mesh for the density and further k-points of its own for the field's response): 78 s on 4 vCPUs (Intel Xeon 6975P-C).", "pydefect, finite-size charge corrections, 8 runs: 1 to 4 s each on 4 vCPUs, summing to 17 s.", "Its runs, timed or not, include those on the perfect crystal, and the semilocal search for the defect's structures."]}}